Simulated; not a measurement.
{"formula": "RbIn5Br6", "space_group": "C2/m", "property": "orbital make-up of the electronic states", "method": {"name": "r²SCAN+rVV10, with Löwdin's projections of the states", "program": "our DFT code", "known_error": "In our tests on 61 crystals, our DFT code and VASP agreed within 0.05 eV on a centre and 1 point on a share nine times in ten, but another choice of orbitals often changes a share by 10 to 60% of itself, and typically moves a centre by 0.1 eV, or by 0.3 for an early metal's d and 0.7 for a metal's p."}, "notes": ["Our DFT code projects the states on free atoms' orbitals, made orthogonal by Löwdin's method, and our own script averages over energy, so counts and shares are approximate.", "A shell's centre is the mean energy of the middle 80% of its filled states, over all its element's atoms, and its marks are the means around their 10% and 90% points. Its count includes its share of the bonds, so a formally empty shell has one too.", "Energies are from the valence-band top, and states are counted down to −17 eV. A shell may have gaps between its marks, so its centre is a mean and needn't be a level. Weight in a distant band can pull a mark far out, and the centre too.", "The shares of the highest filled and the lowest empty state are means over any states that are degenerate with them. Those within 0.3 eV can differ, since a flatter band nearby can outweigh that state.", "The rest of the states lies in shells that aren't named, such as most elements' outer s, or in no orbital, as between the atoms. Most metals' empty p shells aren't projected on, so their neighbours' counts and shares take in part of that weight.", "These states are calculated without spin–orbit coupling, which would split Br 4p, In 5p and Rb 4p.", "The remaining notes are on the crystal's structure and ground state.", "The gap of a halide in r²SCAN+rVV10 is typically 25 to 35% too narrow, by our tests."], "values": {"filled_shells": {"Rb 4p": {"electrons_per_atom": 6.0, "centre_eV": -10.99, "lower_mark_eV": -11.0, "upper_mark_eV": -11.0}, "In 5s": {"electrons_per_atom": 1.9, "centre_eV": -3.03, "lower_mark_eV": -5.1, "upper_mark_eV": -0.6}, "In 5p": {"electrons_per_atom": 0.8, "centre_eV": null, "lower_mark_eV": null, "upper_mark_eV": -1.9}, "Br 4p": {"electrons_per_atom": 5.4, "centre_eV": -3.03, "lower_mark_eV": -4.6, "upper_mark_eV": -1.5}}, "shares_within_0.3_eV_of_the_valence_band_top_percent": {"In 5s": 49, "Br 4p": 47, "In 5p": 3, "the rest": 2}, "shares_within_0.3_eV_of_the_conduction_band_bottom_percent": {"In 5p": 81, "Br 4p": 4, "In 5s": 2, "the rest": 14}, "shares_of_the_highest_filled_state_percent": {"In 5s": 50, "Br 4p": 48, "the rest": 1}, "shares_of_the_lowest_empty_state_percent": {"In 5p": 85, "Br 4p": 1, "the rest": 14}}, "structure": {"cell": {"a": 8.134, "b": 13.74, "c": 8.142, "beta": 108.49}, "sites": [["Rb", "2a", 0, 0, 0], ["In", "2d", 0, 0.5, 0.5], ["In", "4g", 0, 0.3313, 0], ["In", "4h", 0, 0.1623, 0.5], ["Br", "4i", 0.2695, 0, 0.765], ["Br", "8j", 0.2398, 0.3294, 0.7386]], "relaxed_in": "r²SCAN+rVV10", "starting_structure": "a calculated one from the Alexandria database"}, "ground_state": {"method": "r²SCAN+rVV10", "program": "our DFT code", "energy_above_hull_meV_per_atom": 72, "magnetic_order": "none"}, "notes_on_the_results": {"notes": ["Part of In 5p lies far down, among the s bands, which pull its lower mark down to −15.2 eV, and can pull its centre too, which comes out at −4.76 eV, so neither is given as a value.", "The highest energy at which Rb 4p holds most of the states is −10.97 eV, and the next band begins 5.55 eV above that."]}, "run_times": {"this_property": ["Our DFT code, r²SCAN+rVV10 single point with density of states (12 atoms, 4×4×4 k-mesh, 567-point k-mesh for the density of states): 42 s on 16 vCPUs (Intel Xeon)."]}}